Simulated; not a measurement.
{"fragment": "Hf(MeCp)(NH)", "formula": "HfC6H8N", "abbreviations": {"MeCp": "methylcyclopentadienyl, C6H7"}, "face": "HfN(100)", "about": "Part of a network of reactions for the thermal atomic layer deposition of HfN on itself. The slab was cut from the crystal at rev-vdW-DF2's lattice (a = 4.529 Å), and is 6.9 Å thick, with its lowest 50% of atoms held and Hf and N outermost. In rev-vdW-DF2 it had the lowest surface energy of 6 endings with the film's own formula, of 6 low-index faces that aren't polar, each in its smallest cell. In rev-vdW-DF2's tests of this slab with Cl, CO and an adatom, a finer k-mesh than the energies' moved an energy of adsorption by up to 0.02 eV (1.1%), a wider cell (where the site was the same) by 0.01 eV (0.6%), and more held layers by 0.07 eV (3.0%), where the percentages are of those energies' mean size. Its low work function can bring the program's warning of density in the vacuum, but 7.5 Å more vacuum moved the energies of NH₃, NH₂ and Br by at most 0.001 eV (0.1% of their binding). Vibrations are taken on a rigid slab, so by the reduced mass the stretch of a bond to one of its N, other than H's, can be a quarter or more too low.", "method": "Plane-wave PAW DFT. rev-vdW-DF2 made the structures and vibrations, from starts that learned potentials proposed, and r²SCAN+rVV10, optB88-vdW and RPBE are single points on those structures. optB88-vdW is close kin to rev-vdW-DF2, so their agreement shows little, and RPBE has no dispersion, so it binds large fragments too weakly. A star marks what is adsorbed. Each fragment is alone in its cell on a clean face, where a film that grows is crowded and rough. Energies are electronic, with no zero-point energy unless they say so. The slab is Hf40N40, with its lowest 40 atoms held, in a cell of 1.03 nm² by 27.5 Å, with a dipole correction. Its k-mesh is 2×2 shifted for structures and 3×3 for energies, which are extrapolated from a Gaussian smearing of 0.2 eV. Each energy had a search for lower electronic states. rev-vdW-DF2's also tested for a magnet, and the other methods have spin only where it found one. Free molecules and solids were relaxed in rev-vdW-DF2 too, in cells and meshes of their own, and each method has one cutoff for them and the slab. Atoms count as bonded within 1.22 times the sum of their covalent radii plus 0.1 Å, and hollows of different stacking aren't told apart. Wavenumbers are with the slab held still, so by the reduced mass the stretch of a bond to one of its atoms is too low, by up to about half where that atom is much the lighter.", "search": "The learned potential PET-MAD relaxed 112 starts, which were made by docking it at random sites. It then tried 96 changes to the lowest. Another learned potential relaxed 144 more starts. DFT relaxed 4 of the proposed structures.", "known_errors": ["Against 9 binding energies of H, O and small molecules on Ru, Rh and Ir, derived from measurements, the mean absolute error was 0.33 eV (29% of the mean size) in rev-vdW-DF2, 0.49 (43%) in r²SCAN+rVV10, 0.33 (29%) in optB88-vdW and 0.29 (25%) in RPBE. In rev-vdW-DF2, all of them were too strong. RPBE's error is mostly that of NH₃ and two alkanes, which it binds too weakly or not at all. In rev-vdW-DF2, 7 differences between them of over 0.2 eV (0.61 on average) were 25% off, and 100% had the right sign. So rev-vdW-DF2 missed our pass mark (0.2 eV and 25%, with differences under 50% off and 85% right in sign). Trends between faces are barely tested. No measured case had a halogen, a precursor or a large ligand, or was on Mo or a compound.", "In all 26 whole reactions that were checked against tabulated enthalpies (of metal halides, carbonyls and RuO₄), all four methods put the way from the gaseous precursor to the film too far uphill, by a mean 1.6 to 1.9 eV a molecule (47% to 57% of the mean size). Their spread doesn't show this error, and how it's shared among the steps is unknown.", "A random 75 early fragments were searched again, about three times as hard and from another seed. In rev-vdW-DF2 that found a state over 0.1 eV lower (3% of a mean formation energy) in 6 of them, by at most 0.8 eV. The larger ones among them had had about 50 to 65 starts on PET-MAD, where later ones have 112."], "first_starts_that_became_something_else_on_PET-MAD": {"HfH(cyclo[C(CH3)CHCCHCH])(NH)*": 1}, "formation_energy_eV": {"reaction": "Hf(solid) + 6 CH4(g) + NH3(g) → Hf(MeCp)(NH)* + 9.5 H2(g)", "rev-vdW-DF2": 3.47, "r²SCAN+rVV10": 3.84, "optB88-vdW": 3.15, "RPBE": 5.57, "range": "2.42 eV, 60% of their mean size (0.69 eV without RPBE)", "signs": "agree"}, "in_rev-vdW-DF2": {"bonded": "Hf to 4 Hf and 1 N; N to 1 Hf", "bonds_to_the_slab_Å": {"Hf1–N(s)": [2.12], "Hf1–Hf(s)": [3.07, 3.17, 3.18, 3.2], "N15–Hf(s)": [2.11]}, "own_bonds_Å": {"Hf1–C6": 2.56, "C2–C6": 1.5, "Hf1–C7": 2.54, "C6–C7": 1.42, "Hf1–C9": 2.54, "C7–C9": 1.42, "Hf1–C11": 2.54, "C9–C11": 1.41, "Hf1–C13": 2.54, "C6–C13": 1.44, "C11–C13": 1.43, "Hf1–N15": 2.01}, "bader_charge_e": -0.44, "bader_charges_e": {"Hf1": 1.41, "C2": 0.03, "C6": -0.12, "C7": -0.16, "C9": -0.15, "C11": -0.15, "C13": -0.28, "N15": -1.47}, "work_function_eV": {"clean": 2.87, "with_it": 3.15}, "d_band_centre_of_the_bonded_atoms_when_clean_eV": 1.45, "largest_move_of_a_slab_atom_Å": 0.25, "wavenumbers_cm-1": "48 59 67 89 93 134 158 162 180 243 258 310 325 404 439 574 592 594 616 622 743 754 811 831 849 917 961 999 1007 1032 1055 1199 1223 1328 1349 1376 1383 1430 1433 1465 2909 2958 2999 3005 3118 3131 3145 3440", "poses_and_their_eV_above_it_on_the_structures_mesh": [["Hf to 4 Hf and 1 N; N to 1 Hf", 0.0], ["Hf to 4 Hf and 1 N; C to 1 Hf; N to 1 Hf", 0.02]], "structure_Å": "Hf1 0.00 0.00 2.10; C2 -3.16 -1.24 3.49; H3 -2.75 -2.21 3.80; H4 -3.59 -1.35 2.48; H5 -3.99 -1.00 4.18; C6 -2.12 -0.16 3.52; C7 -1.03 -0.08 4.42; H8 -0.72 -0.88 5.09; C9 -0.42 1.20 4.30; H10 0.46 1.55 4.83; C11 -1.13 1.93 3.31; H12 -0.92 2.95 3.00; C13 -2.18 1.09 2.82; H14 -3.04 1.43 2.23; N15 1.78 -0.92 2.19; H16 2.41 -1.25 2.92; Hf(s) 1.04 2.08 -0.05; Hf(s) 2.08 -1.07 0.10; Hf(s) -2.08 1.01 -0.08; Hf(s) -1.06 -2.11 -0.05; N(s) 0.02 -0.03 -0.02"}, "run_times": ["a search for a fragment's poses with the learned potential PET-MAD (96 atoms): 904 s on 16 vCPUs (AMD EPYC).", "relaxations with a learned potential, and not DFT (96 atoms): 35 s on one shared H100.", "rev-vdW-DF2 relaxation of a slab, 5 runs (80 to 96 atoms): 41 to 767 s each on 16 vCPUs (AMD EPYC, Intel Xeon).", "rev-vdW-DF2 single point on a slab, with a search for lower electronic states, 4 runs (80 to 96 atoms): 36 to 667 s each on 16 vCPUs (AMD EPYC, Intel Xeon).", "r²SCAN+rVV10 single point on a slab, with a search for lower electronic states, 2 runs (80 to 96 atoms): 261 to 328 s each on 16 vCPUs (AMD EPYC, Intel Xeon).", "optB88-vdW single point on a slab, with a search for lower electronic states, 2 runs (80 to 96 atoms): 83 to 99 s each on 16 vCPUs (AMD EPYC, Intel Xeon).", "RPBE single point on a slab, with a search for lower electronic states, 2 runs (80 to 96 atoms): 116 to 126 s each on 16 vCPUs (AMD EPYC, Intel Xeon).", "rev-vdW-DF2 force constants of an adsorbate by finite differences in the DFT code, 3 runs (96 atoms): 1,032 to 1,339 s each on 16 vCPUs (AMD EPYC, Intel Xeon)."]}